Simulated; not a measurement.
{"formula": "K2GeSe3", "space_group": "P-1", "property": "orbital make-up of the electronic states", "method": {"name": "r²SCAN+rVV10, with Löwdin's projections of the states", "program": "our DFT code", "known_error": "In our tests on 61 crystals, our DFT code and VASP agreed within 0.05 eV on a centre and 1 point on a share nine times in ten, but another choice of orbitals often changes a share by 10 to 60% of itself, and typically moves a centre by 0.1 eV, or by 0.3 for an early metal's d and 0.7 for a metal's p."}, "notes": ["Our DFT code projects the states on free atoms' orbitals, made orthogonal by Löwdin's method, and our own script averages over energy, so counts and shares are approximate.", "A shell's centre is the mean energy of the middle 80% of its filled states, over all its element's atoms, and its marks are the means around their 10% and 90% points. Its count includes its share of the bonds, so a formally empty shell has one too.", "Energies are from the valence-band top, and states are counted down to −17 eV. A shell may have gaps between its marks, so its centre is a mean and needn't be a level. Weight in a distant band can pull a mark far out, and the centre too.", "The shares of the highest filled and the lowest empty state are means over any states that are degenerate with them. Those within 0.3 eV can differ, since a flatter band nearby can outweigh that state.", "The rest of the states lies in shells that aren't named, such as most elements' outer s, or in no orbital, as between the atoms. Most metals' empty p shells aren't projected on, so their neighbours' counts and shares take in part of that weight.", "These states are calculated without spin–orbit coupling, which would split Se 4p.", "The remaining notes are on the crystal's structure and ground state.", "The gap in r²SCAN+rVV10 is typically 20 to 30% too narrow, by our tests."], "values": {"filled_shells": {"K 3p": {"electrons_per_atom": 6.0, "centre_eV": -13.01, "lower_mark_eV": -13.2, "upper_mark_eV": -12.8}, "Ge 4s": {"electrons_per_atom": 1.3, "centre_eV": -9.08, "lower_mark_eV": -13.9, "upper_mark_eV": -6.6}, "Ge 4p": {"electrons_per_atom": 2.3, "centre_eV": null, "lower_mark_eV": null, "upper_mark_eV": -2.2}, "Se 4p": {"electrons_per_atom": 4.8, "centre_eV": -1.39, "lower_mark_eV": -4.4, "upper_mark_eV": -0.2}}, "shares_within_0.3_eV_of_the_valence_band_top_percent": {"Se 4p": 97, "the rest": 2}, "shares_within_0.3_eV_of_the_conduction_band_bottom_percent": {"Se 4p": 51, "Ge 4s": 28, "Ge 4p": 9, "the rest": 12}, "shares_of_the_highest_filled_state_percent": {"Se 4p": 98, "the rest": 2}, "shares_of_the_lowest_empty_state_percent": {"Se 4p": 46, "Ge 4s": 27, "Ge 4p": 11, "the rest": 16}}, "structure": {"cell": {"a": 6.811, "b": 7.371, "c": 8.497, "alpha": 74.47, "beta": 72.64, "gamma": 66.77}, "sites": [["K", "2i", 0.1004, 0.2023, 0.1176], ["K", "2i", 0.3563, 0.5368, 0.3146], ["Ge", "2i", 0.3594, 0.0596, 0.6872], ["Se", "2i", 0.1564, 0.3874, 0.716], ["Se", "2i", 0.2761, 0.9552, 0.4705], ["Se", "2i", 0.3708, 0.8132, 0.921]], "relaxed_in": "r²SCAN+rVV10", "starting_structure": "a calculated one from the Materials Project"}, "ground_state": {"method": "r²SCAN+rVV10", "program": "our DFT code", "energy_above_hull_meV_per_atom": 0, "magnetic_order": "none"}, "notes_on_the_results": {"notes": ["Part of Ge 4p lies far down, among the s bands, which pull its lower mark down to −12.2 eV, and can pull its centre too, which comes out at −5.05 eV, so neither is given as a value.", "The highest energy at which K 3p holds most of the states is −12.86 eV, and the next band begins 0.40 eV above that."]}, "run_times": {"this_property": ["Our DFT code, r²SCAN+rVV10 single point with density of states (12 atoms, 4×4×4 k-mesh, 567-point k-mesh for the density of states): 55 s on 16 vCPUs (AMD EPYC)."]}}